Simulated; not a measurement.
{"formula": "CuAl2", "space_group": "I4/mcm", "property": "formation and cohesive energy", "units": {"formation energy": "eV per atom", "cohesive energy": "eV per atom"}, "notes": ["The measured volume is a single paper's, mostly at room temperature, and other papers' can differ from it by 1 or 2%.", "These energies are for 0 K, without zero-point motion, and without spin–orbit coupling unless their method names it.", "The starting structure is a measured one from the Crystallography Open Database, with 6 atoms in the primitive cell.", "A method without structure_from relaxed the crystal itself. Its time sums all of its runs on this crystal, with any search of magnetic orders. A method with structure_from starts from that ground state, whose runs its time leaves out, and so does one with relaxed_again_from, which then relaxes the crystal by its own method. Runs on elements and free atoms, which many crystals share, are mostly left out too. Machines differ, so like runs' times can differ severalfold. K-points are counted before symmetry."], "calculated": {"the local density approximation": [{"method": "LDA", "program": "our DFT code", "notes": ["Its PAW files were made for PBE, and in tests two programs' LDA formation energies typically differed by 0.01 eV per atom, and by 0.02 in oxides."], "values": {"formation energy": -0.189}, "volume_above_measured_percent": -6.2, "vCPU_hours": 0.051, "longest_run": "Our DFT code, LDA relaxation (6 atoms, 11×11×11 k-mesh, 6 steps): 10 s on 4 vCPUs (Intel Xeon)"}], "GGAs": [{"method": "AM05", "program": "VASP 6.6.1", "values": {"formation energy": -0.163}, "volume_above_measured_percent": -3.6}, {"method": "BLYP", "program": "our DFT code", "values": {"formation energy": -0.181}, "volume_above_measured_percent": 4.4, "vCPU_hours": 0.05, "longest_run": "Our DFT code, BLYP relaxation (6 atoms, 10×10×10 k-mesh, 6 steps): 12 s on 4 vCPUs (Intel Xeon)"}, {"method": "PBE", "program": "our DFT code", "values": {"formation energy": -0.163}, "volume_above_measured_percent": -0.4, "vCPU_hours": 0.044, "longest_run": "Our DFT code, PBE single point with band energies (6 atoms, 8×8×8 k-mesh, bands at 248 k-points): 9 s on 4 vCPUs (Intel Xeon)"}, {"method": "PBEsol", "program": "our DFT code", "values": {"formation energy": -0.174}, "volume_above_measured_percent": -3.4, "vCPU_hours": 0.054, "longest_run": "Our DFT code, PBEsol relaxation (6 atoms, 11×11×11 k-mesh, 6 steps): 13 s on 4 vCPUs (Intel Xeon)"}, {"method": "revPBE", "program": "our DFT code", "values": {"formation energy": -0.156}, "volume_above_measured_percent": 1.4, "vCPU_hours": 0.047, "longest_run": "Our DFT code, revPBE relaxation (6 atoms, 10×10×10 k-mesh, 5 steps): 10 s on 4 vCPUs (Intel Xeon)"}, {"method": "RPBE", "program": "our DFT code", "values": {"formation energy": -0.154}, "volume_above_measured_percent": 2.0, "vCPU_hours": 0.051, "longest_run": "Our DFT code, RPBE relaxation (6 atoms, 10×10×10 k-mesh, 5 steps): 11 s on 4 vCPUs (Intel Xeon)"}], "GGAs with dispersion forces": [{"method": "BEEF-vdW", "program": "VASP 6.6.1", "values": {"formation energy": -0.131}, "volume_above_measured_percent": 0.1}, {"method": "optB86b-vdW", "program": "VASP 6.6.1", "values": {"formation energy": -0.162}, "volume_above_measured_percent": -1.5}, {"method": "optB88-vdW", "program": "VASP 6.6.1", "values": {"formation energy": -0.167}, "volume_above_measured_percent": 0.0}, {"method": "PBE+D3", "program": "our DFT code", "values": {"formation energy": -0.143}, "volume_above_measured_percent": -4.6, "vCPU_hours": 0.042, "longest_run": "Our DFT code, PBE+D3 relaxation (6 atoms, 11×11×11 k-mesh, 6 steps): 10 s on 4 vCPUs (Intel Xeon)"}, {"method": "rev-vdW-DF2", "program": "VASP 6.6.1", "values": {"formation energy": -0.166}, "volume_above_measured_percent": -1.1}, {"method": "revPBE+D3", "program": "our DFT code", "values": {"formation energy": -0.116}, "volume_above_measured_percent": -6.9, "vCPU_hours": 0.047, "longest_run": "Our DFT code, revPBE+D3 relaxation (6 atoms, 11×11×11 k-mesh, 6 steps): 9 s on 4 vCPUs (Intel Xeon)"}, {"method": "rVV10", "program": "VASP 6.6.1", "values": {"formation energy": -0.137}, "volume_above_measured_percent": 0.3}, {"method": "vdW-DF-cx", "program": "VASP 6.6.1", "values": {"formation energy": -0.164}, "volume_above_measured_percent": -2.2}, {"method": "vdW-DF2", "program": "VASP 6.6.1", "values": {"formation energy": -0.134}, "volume_above_measured_percent": 5.8}, {"method": "vdW-DF3-opt2", "program": "VASP 6.6.1", "values": {"formation energy": -0.167}, "volume_above_measured_percent": -1.5}], "meta-GGAs": [{"method": "LAK", "program": "VASP 6.6.1", "values": {"formation energy": -0.12}, "volume_above_measured_percent": -2.1}, {"method": "MS2", "program": "VASP 6.6.1", "values": {"formation energy": -0.189}, "volume_above_measured_percent": -3.4}, {"method": "OFR2", "program": "VASP 6.6.1", "notes": ["In our tests this functional took one or more elements, which it isn't run on, to energies that seem too low by over 0.1 eV per atom. A compound could do the same."], "values": {"formation energy": -0.152}, "volume_above_measured_percent": -4.1}, {"method": "revTPSS", "program": "VASP 6.6.1", "notes": ["In our tests this functional took one or more elements, which it isn't run on, to energies that seem too low by over 0.1 eV per atom. A compound could do the same."], "values": {"formation energy": -0.156}, "volume_above_measured_percent": -3.6}, {"method": "r²SCAN", "program": "our DFT code", "values": {"formation energy": -0.159, "cohesive energy": 3.85}, "volume_above_measured_percent": -3.7, "vCPU_hours": 0.093, "longest_run": "Our DFT code, r²SCAN single point (6 atoms, 11×11×11 k-mesh): 10 s on 4 vCPUs (Intel Xeon)"}, {"method": "r²SCAN", "program": "VASP 6.6.1", "values": {"formation energy": -0.159, "cohesive energy": 3.86}, "volume_above_measured_percent": -4.0}, {"method": "r²SCAN+D3", "program": "our DFT code", "values": {"formation energy": -0.15}, "volume_above_measured_percent": -5.6, "vCPU_hours": 0.077, "longest_run": "Our DFT code, r²SCAN+D3 single point with band energies (6 atoms, 8×8×8 k-mesh, bands at 248 k-points): 11 s on 4 vCPUs (Intel Xeon)"}, {"method": "r²SCAN+D4", "program": "our DFT code", "values": {"formation energy": -0.154}, "volume_above_measured_percent": -4.9, "vCPU_hours": 0.077, "longest_run": "Our DFT code, r²SCAN+D4 relaxation (6 atoms, 8×8×8 k-mesh, 7 steps): 10 s on 4 vCPUs (Intel Xeon)"}, {"method": "r²SCAN+rVV10", "program": "our DFT code", "values": {"formation energy": -0.153, "cohesive energy": 4.03}, "volume_above_measured_percent": -4.3, "vCPU_hours": 0.076, "longest_run": "Our DFT code, r²SCAN+rVV10 single point with band energies (6 atoms, 8×8×8 k-mesh, bands at 248 k-points): 11 s on 4 vCPUs (Intel Xeon)"}, {"method": "SCAN", "program": "VASP 6.6.1", "values": {"formation energy": -0.263}, "volume_above_measured_percent": -4.8}], "hybrid functionals": [{"method": "B3LYP", "program": "our DFT code", "values": {"formation energy": -0.171}, "volume_above_measured_percent": 1.6, "vCPU_hours": 0.3, "longest_run": "Our DFT code, B3LYP relaxation (6 atoms, 5×5×5 k-mesh, 5 steps): 47 s on 16 vCPUs (Intel Xeon)"}, {"method": "HSE06", "program": "our DFT code", "values": {"formation energy": -0.148}, "volume_above_measured_percent": -1.6, "vCPU_hours": 0.3, "longest_run": "Our DFT code, HSE06 relaxation (6 atoms, 5×5×5 k-mesh, 5 steps): 48 s on 16 vCPUs (Intel Xeon)"}, {"method": "HSE06+D3", "program": "our DFT code", "values": {"formation energy": -0.134}, "volume_above_measured_percent": -6.6, "vCPU_hours": 0.33, "longest_run": "Our DFT code, HSE06+D3 relaxation (6 atoms, 6×6×6 k-mesh, 5 steps): 58 s on 16 vCPUs (AMD EPYC)"}, {"method": "HSEsol", "program": "our DFT code", "values": {"formation energy": -0.162}, "volume_above_measured_percent": -3.7, "vCPU_hours": 0.39, "longest_run": "Our DFT code, HSEsol relaxation (6 atoms, 5×5×5 k-mesh, 4 steps): 66 s on 16 vCPUs (Intel Xeon)"}, {"method": "PBE0", "program": "our DFT code", "values": {"formation energy": -0.158}, "volume_above_measured_percent": -1.8, "vCPU_hours": 0.27, "longest_run": "Our DFT code, PBE0 relaxation (6 atoms, 5×5×5 k-mesh, 5 steps): 40 s on 16 vCPUs (AMD EPYC)"}, {"method": "r²SCAN0", "program": "our DFT code", "values": {"formation energy": -0.167}, "volume_above_measured_percent": -3.9, "vCPU_hours": 0.28, "longest_run": "Our DFT code, r²SCAN0 relaxation (6 atoms, 5×5×5 k-mesh, 5 steps): 42 s on 16 vCPUs (AMD EPYC)"}, {"method": "r²SCANh", "program": "our DFT code", "values": {"formation energy": -0.163}, "volume_above_measured_percent": -4.0, "vCPU_hours": 0.38, "longest_run": "Our DFT code, r²SCANh relaxation (6 atoms, 5×5×5 k-mesh, 4 steps): 65 s on 16 vCPUs (Intel Xeon)"}]}}